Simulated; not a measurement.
{"formula": "Sr3MgPt8", "space_group": "R3m", "property": "orbital make-up of the electronic states", "method": {"name": "r²SCAN, with Löwdin's projections of the states", "program": "our DFT code", "known_error": "In our tests on 61 crystals, our DFT code and VASP agreed within 0.05 eV on a centre and 1 point on a share nine times in ten, but another choice of orbitals often changes a share by 10 to 60% of itself, and typically moves a centre by 0.1 eV, or by 0.3 for an early metal's d and 0.7 for a metal's p."}, "notes": ["Our DFT code projects the states on free atoms' orbitals, made orthogonal by Löwdin's method, and our own script averages over energy, so counts and shares are approximate.", "A shell's centre is the mean energy of the middle 80% of its filled states, over all its element's atoms, and its marks are the means around their 10% and 90% points. Its count includes its share of the bonds, so a formally empty shell has one too.", "Energies are from the Fermi level, and states are counted down to −12 eV. A shell may have gaps between its marks, so its centre is a mean and needn't be a level. Weight in a distant band can pull a mark far out, and the centre too.", "Densities of states are of both spins, and are converged to about 5%, except beside narrow peaks and in dips. Those at the Fermi level are averaged over about 0.1 eV, so beside a steep edge they take in its tail.", "The rest of the states lies in shells that aren't named, such as most elements' outer s, or in no orbital, as between the atoms. Most metals' empty p shells aren't projected on, so their neighbours' counts and shares take in part of that weight.", "The empty d shell of Sr is projected on for the shares, and not for the counts.", "The d shell of Sr is wide enough to take in part of the neighbours' states, so its weight at the Fermi level can be too high.", "These states are calculated without spin–orbit coupling, which would split Pt 5d."], "values": {"filled_shells": {"Pt 5d": {"electrons_per_atom": 9.2, "centre_eV": -3.19, "lower_mark_eV": -5.2, "upper_mark_eV": -1.3}}, "states_at_the_fermi_level_per_eV_per_atom": 0.54, "mean_states_per_eV_per_atom_in_ranges_from_the_fermi_level": {"−1.5 to 0 eV": 0.6, "−0.3 to 0 eV": 0.59, "0 to 0.3 eV": 0.48, "0 to 1.5 eV": 0.4}, "shares_at_the_fermi_level_percent": {"Pt 5d": 62, "Sr 4d": 14, "the rest": 24}, "states_at_the_fermi_level_per_eV_per_atom_of_its_element": {"Sr 4d": 0.3, "Pt 5d": 0.5}}, "structure": {"cell": {"a": 5.464, "c": 26.777}, "sites": [["Sr", "3a", 0, 0, 0], ["Sr", "3a", 0, 0, 0.1265], ["Sr", "3a", 0, 0, 0.5043], ["Mg", "3a", 0, 0, 0.6287], ["Pt", "3a", 0, 0, 0.3134], ["Pt", "3a", 0, 0, 0.8141], ["Pt", "9b", 0.1655, 0.8345, 0.8995], ["Pt", "9b", 0.1687, 0.8313, 0.3951]], "relaxed_in": "r²SCAN", "starting_structure": "a calculated one from the Alexandria database"}, "ground_state": {"method": "r²SCAN", "program": "our DFT code", "energy_above_hull_meV_per_atom": 34, "magnetic_order": "none"}, "notes_on_the_results": {"notes": ["Within 1.5 eV of the Fermi level the density of states, per eV and atom and averaged over about 0.1 eV, is highest (1.12) at −1.25 eV. Within 1.5 eV of the Fermi level it is lowest (0.21) at +0.85 eV."]}, "run_times": {"this_property": ["Our DFT code, r²SCAN single point with density of states, 2 runs (12 atoms, 8×8×8 k-mesh, 14×14×14 k-mesh for the density of states): 82 to 89 s each on 16 vCPUs (AMD EPYC).", "Of these, the runs added for the analysis of the shells (methods run: r²SCAN) used 22 vCPU-minutes.", "Of these, the runs added for the analysis of the Fermi level (methods run: r²SCAN) used 24 vCPU-minutes.", "A calculation may also rest on runs that weren't added for it."]}}